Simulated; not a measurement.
{"formula": "Rb3HI2", "space_group": "P-3m1", "property": "spin–orbit splittings at the band edges", "method": {"name": "r²SCAN with spin–orbit coupling", "program": "dft", "known_error": "In our tests on 11 semiconductors with no atom heavier than tellurium, r²SCAN's split-off energies were typically 5% under the measured ones (in Carrier and Wei, arXiv:cond-mat/0403409), while its gaps are usually too narrow, and its spin splittings have had only one test against measurement (Sakano et al., arXiv:1205.3005)."}, "notes": ["The bands, and so the gap, were made self-consistent with spin–orbit coupling, with no atom moved.", "The crystal has an inversion, which with time reversal keeps every level twofold, so no band's spins are split.", "The remaining notes are on the crystal's structure and ground state.", "The gap in r²SCAN+rVV10 is typically 20 to 30% too narrow, by our tests."], "values": {"r²SCAN_gap_without_the_coupling_eV": 3.82, "r²SCAN_gap_with_the_coupling_eV": 3.82, "valence_top_at": "H", "conduction_bottom_at": "A", "valence_spin_splitting_meV": 0, "valence_spin_splitting_coefficient_α_eV_Å": 0, "conduction_spin_splitting_meV": 0, "conduction_spin_splitting_coefficient_α_eV_Å": 0}, "structure": {"cell": {"a": 4.853, "c": 12.091}, "sites": [["Rb", "1a", 0, 0, 0], ["Rb", "2d", "1/3", "2/3", 0.3743], ["H", "1b", 0, 0, 0.5], ["I", "2d", "1/3", "2/3", 0.8127]], "relaxed_in": "r²SCAN+rVV10", "starting_structure": "a calculated one from the Open Quantum Materials Database"}, "ground_state": {"method": "r²SCAN+rVV10", "program": "dft", "energy_above_hull_meV_per_atom": 38, "magnetic_order": "none"}, "notes_on_the_results": {"notes": ["Without the coupling, neither edge is a threefold level that lies clear of the other bands, so no split-off energy is given."]}, "run_times": {"this_property": ["r²SCAN single point, 2 runs (6 atoms): 10 s (50 k-points) and 15 s (192 k-points) on 4 vCPUs (Intel Xeon).", "r²SCAN single point with band energies, 2 runs (6 atoms, 50 k-points): 9 s (bands at 53 k-points) and 14 s (bands at 20 k-points) on 4 vCPUs (Intel Xeon).", "r²SCAN+SOC single point with band energies (6 atoms, 50 k-points, with a search for the band edges over many further k-points): 4 s on 16 vCPUs (AMD EPYC).", "Together these used 4.3 vCPU-minutes."]}}